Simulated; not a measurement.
{"formula": "Ti4MoGa3", "space_group": "I4/mmm", "property": "optical response and colour of a metal", "method": {"name": "r²SCAN", "program": "dft", "known_error": "In our tests on 21 metals, its reflectance near 633 nm missed the measured one by 4 percentage points in the median, but by 19 to 28 in copper, TiN and AuAl₂, and in an earlier test by 38 in VN."}, "notes": ["The spectrum is that of independent particles, without local fields or spin–orbit coupling. The free electrons' damping isn't calculated, but taken as 0.1 eV. The transitions between bands are smeared by 0.1 eV, and their lifetimes, which would smooth peaks and dips, are left out.", "A reflectance is a flat surface's at normal incidence, and the colour is that of its mirror reflection in daylight. They and ε are means over polarisations. The film is free-standing and has that mean ε, and the sunlight is AM1.5G. The sphere is far smaller than the wavelength, and a value for a range is a mean over photon energy. The dip is the lowest clear local minimum from 390 to 750 nm, and its place is only rough.", "The lowest plasmon is taken as the first energy at which ε₁ rises through zero with an ε₂ under 2, or under 5 if that zero is sharp. The strongest peak of energy loss can lie far higher. Over 8 eV ε₁ often grazes zero, so the plasmon can be many eV wide, and another zero could have counted. Its energy hasn't been tested against measurement."], "values": {"unscreened_plasma_energy_of_free_electrons_eV": 2.37, "least_unscreened_plasma_energy_over_polarisations_eV": 2.22, "polarisation_of_plasmon_and_onset": "none, as they are those of the mean ε", "lowest_plasmon_eV": 17.46, "interband_onset_eV": null, "reflectance_percent": {"450 nm": 54, "550 nm": 53, "633 nm": 57, "650 nm": 57}, "permittivity_at_633_nm": {"ε1": 6.4, "ε2": 28}, "dip_in_reflectance": {"wavelength_nm": 510, "reflectance_percent": 52}, "interband_ε2": {"0.5 eV": 34, "0.75 eV": 35, "1 eV": 25, "1.25 eV": 22, "1.5 eV": 28, "2 eV": 28, "3 eV": 25, "5 eV": 11}, "colour_CIELAB": {"L*": 78, "a*": 3, "b*": 0, "C*": 3}, "sunlight_absorbed_by_an_opaque_piece_percent": 45, "daylight_through_a_10_nm_film_percent": 18, "width_of_hyperbolic_range_eV": 0.0, "absorption_of_a_small_sphere_in_water_um2_per_um3": {"400 to 700 nm": 9.3, "700 to 1350 nm": 3.2}, "mean_interband_ε2_from_800_to_2500_nm": 29}, "structure": {"cell": {"a": 4.401, "c": 12.845}, "sites": [["Ti", "8g", 0, 0.5, 0.1228], ["Mo", "2a", 0, 0, 0], ["Ga", "2b", 0, 0, 0.5], ["Ga", "4e", 0, 0, 0.2426]], "relaxed_in": "r²SCAN", "starting_structure": "a calculated one from the Alexandria database"}, "ground_state": {"method": "r²SCAN", "program": "dft", "energy_above_hull_meV_per_atom": 43, "magnetic_order": "none"}, "notes_on_the_results": {"notes": ["The free electrons' plasma energy is 2.37 eV (2.4 across c and 2.2 along c). The mean ε₁ first rises through zero at 0.38 eV, but with an ε₂ of 43 that is too damped to count as a plasmon. The lowest zero that is sharp, or has little loss, is the plasmon at 17.46 eV.", "Up to 8 eV, the mean ε₂ of the transitions between bands has a local peak of 35 at 1.7 eV. It is already over 1 at 0.3 eV, the lowest energy that is looked at, so no onset is given. A clear window, in which it stays under 1 just above the plasmon, is looked for only where the plasmon lies under 5 eV.", "At 633 nm, depending on the polarisation, it reflects 59% across c and 51% along c, a contrast of 8 points.", "The absorption of a small sphere of it in water has no strong, clear peak between 0.5 and 5 eV, but rises to 48 μm² per μm³ by 5 eV. The sphere's plasmon needs ε₁ near −3.5 and a small ε₂.", "From 4.26 eV to 4.48 eV, ε₁ is negative for one polarisation and positive for another, and that is the widest of several such stretches. But to count as hyperbolic it has to be larger in size than ε₂ in both, and no such range is 0.05 eV wide. Within that stretch it comes nearest at 4.32 eV, where ε is −1.9 + 12i across c and 0.66 + 12i along c."]}, "run_times": {"this_property": ["r²SCAN single point with independent-particle optics (8 atoms, 512 k-points, 116 bands, k·p interpolation between the k-points): 76 s on 4 vCPUs (Intel Xeon)."]}}